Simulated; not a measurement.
{"formula": "Ba2SrF8", "space_group": "C2/m", "property": "relaxed structure and formation energy", "method": {"name": "r²SCAN", "program": "dft", "known_error": "On oxides and halides in our tests, it missed measured formation enthalpies by 0.07 eV per atom and volumes by 1% on average. Its competing phases and elements may have used any of our builds. Put on one zero, their energies agreed within 0.13 meV per atom in nine of ten, but about one magnetic run in fifty ended in another state."}, "notes": ["DFT took every step of the relaxation. No distortion of lower symmetry was looked for, except any that an order of spins or orbitals brings, so the crystal may be unstable against one.", "The hull is built from a list of measured and predicted phases of these elements, in the same method. Most of those were relaxed by a learned potential and then loosely by DFT, which in a few left the potential's cell as it was.", "A label such as F1 counts that element's sites, in the structure's order.", "The formation energy is relative to bcc Ba, fcc Sr (ferromagnetic in r²SCAN, unlike the real metal; the moments lower that metal by about 8 meV per Sr atom) and F₂ molecules.", "Our list of phases has no other structure of this formula, so none was compared.", "Its gap is called direct or indirect in the zone of the magnetic cell, which is twice as large as the crystal's primitive cell and folds its bands.", "Where the moments lie on non-metals, the gap in r²SCAN can be far narrower than a hybrid functional's.", "r²SCAN can choose the wrong magnetic order, or give one to a crystal that really has none."], "caution": "Some of these results are doubtful; see the notes after them.", "structure": {"cell": {"a": 13.458, "b": 4.459, "c": 6.222, "beta": 112.68}, "sites": [["Ba", "4i", 0.3196, 0, 0.3222], ["Sr", "2a", 0, 0, 0], ["F", "4i", 0.1468, 0, 0.4189], ["F", "4i", 0.159, 0, 0.9004], ["F", "4i", 0.3553, 0, 0.8248], ["F", "4i", 0.4874, 0, 0.7543]], "relaxed_in": "r²SCAN", "before_relaxation": {"source": "a calculated one from the Alexandria database", "space_group": "Immm", "cell": {"a": 4.385, "b": 6.373, "c": 13.162}, "sites": [["Ba", "4i", 0, 0, 0.3169], ["Sr", "2a", 0, 0, 0], ["F", "4h", 0, 0.1842, 0.5], ["F", "4j", 0.5, 0, 0.1137], ["F", "8l", 0, 0.2577, 0.1561]]}}, "values": {"formation_energy_eV_per_atom": -3.414, "energy_above_hull_meV_per_atom": 33, "cohesive_energy_eV_per_atom": 4.59, "band_gap_eV": 1.2, "gap_is_direct": true, "least_direct_gap_eV": 1.2, "density_g_per_cm3": 4.96, "volume_Å3_per_atom": 15.66, "magnetic_order": "antiferromagnetic", "kind_of_order_is_decided_in_this_method": false, "net_moment_μB_per_formula_unit": 0.0, "dimensions_of_bonding": 3, "is_polar": false, "nearest_neighbours_Å": {"F–F": 1.99, "Sr–F": 2.45, "Ba–F": 2.62}, "neighbours": {"Ba": "12 F at 2.62 to 3.31 Å [distorted BaF₁₂ anticuboctahedron]", "Sr": "12 F at 2.45 to 2.88 Å [distorted SrF₁₂ cuboctahedron]", "F1": "1 Sr at 2.59 Å and 3 Ba (1 at 2.62 and 2 at 2.68 Å)", "F2": "1 Sr at 2.45 Å and 3 Ba (1 at 2.68 and 2 at 2.70 Å)", "F3": "1 F at 1.99 Å, 2 Sr at 2.88 Å and 4 Ba (1 at 2.98, 2 at 3.11 and 1 at 3.31 Å)", "F4": "1 F at 1.99 Å, 2 Sr at 2.67 Å and 2 Ba at 2.77 and 2.82 Å"}, "shortest_distances_of_other_pairs_Å": {"Ba–Sr": 3.98}, "lowest_mixture_of_other_formulas": [{"formula": "BaF2", "space_group": "Fm-3m", "share_of_atoms": 0.545, "formation_energy_eV_per_atom": -4.183, "structure_is_from": "the Materials Project"}, {"formula": "SrF2", "space_group": "Fm-3m", "share_of_atoms": 0.273, "formation_energy_eV_per_atom": -4.24, "structure_is_from": "the Materials Project"}, {"formula": "F2", "space_group": "C2/c", "share_of_atoms": 0.182, "formation_energy_eV_per_atom": -0.048, "structure_is_from": "the Materials Project"}], "energy_above_that_mixture_meV_per_atom": 33}, "notes_on_the_results": {"notes": ["The crystal's relaxation began in space group Immm with 11 atoms in the primitive cell, and didn't keep that symmetry.", "Through its 12 F, Ba shares faces with 6 Ba and 5 Sr, an edge with 1 Ba, and corners with 2 Ba and 2 Sr. Through its 12 F, Sr shares faces with 10 Ba and 2 Sr, and corners with 4 Ba.", "The magnetic order is undecided, since the lowest states are too close to rank with confidence.", "The gap depends on the order: in r²SCAN and on the same k-points, another state, with a net moment of 2.0 μB per formula unit, has a gap that is 0.07 eV narrower."]}, "run_times": {"relaxation_and_ground_state": ["The learned potential PET-MAD, first guess at the structure, which DFT may not use (11 atoms): 15 s on 4 vCPUs (Intel Xeon).", "r²SCAN single point, 28 runs (11 atoms): from 8 s (160 k-points, light settings) to 27 s (144 k-points, spin-polarised, light settings) on 4 vCPUs (AMD EPYC), summing to 5.5 min.", "r²SCAN single point, 48 runs (spin-polarised): from 6 s (22 atoms, 80 k-points, light settings) to 58 s (22 atoms, 288 k-points) on 16 vCPUs (AMD EPYC), summing to 13 min.", "r²SCAN relaxation, 10 runs (spin-polarised): from 10 s (11 atoms, 72 k-points, 5 steps) to 56 s (11 atoms, 480 k-points, 10 steps) on 16 vCPUs (AMD EPYC), summing to 3.8 min.", "r²SCAN single point, 4 runs (spin-polarised, light settings): from 16 s (22 atoms, 96 k-points) to 25 s (22 atoms, 120 k-points) on 16 vCPUs (AMD EPYC), summing to 83 s.", "r²SCAN single point with band energies, 3 runs (22 atoms, 288 k-points, spin-polarised): from 29 s (bands at 78 k-points) to 37 s (bands at 38 k-points) on 16 vCPUs (AMD EPYC), summing to 95 s.", "Together these used 5.6 vCPU-hours."]}}